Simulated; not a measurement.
{"formula": "SrSnGeO5", "space_group": "C2/c", "property": "Seebeck coefficient against doping and temperature", "of": {"carriers": "holes"}, "method": {"name": "Boltzmann equation at a constant relaxation time, on HSE06's bands with spin–orbit coupling, as our own script fitted them to its levels and r²SCAN's", "program": "The DFT code and BoltzTraP2 26.3.1", "known_error": "In our only tests with gaps over 1 eV in r²SCAN, on three oxides and TiCoSb, whose gaps reach 2.2 eV, it fell short of all 14 measured coefficients, typically by a third."}, "notes": ["BoltzTraP2 interpolated the bands from 232 k-points that symmetry leaves distinct, and misses further points near the edges by about 1 meV.", "Each mass is that of one parabolic band with as many holes and the same conductivity or Seebeck coefficient.", "While one sign of carrier conducts, the coefficient depends on how the relaxation time changes with energy, and not on its length. The second set of values has scattering in proportion to the density of states, which in doped crystals missed measurements by more, nearly always falling short, and sometimes had the wrong sign.", "The highest power factor is sought among the dopings of 10¹⁷ to 10²¹ per cm³ that give the coefficient the carriers' own sign, and leave the Fermi level within 0.5 eV of the gap.", "Doping only moves the Fermi level in the static crystal's bands, which is crude at 10²¹ per cm³. Phonon drag and polarons are left out, and whether the crystal can be so doped or so heated isn't calculated.", "The remaining notes are on the crystal's structure and ground state.", "The gap in r²SCAN is typically 20 to 30% too narrow, by our tests."], "caution": "Some of these results are doubtful; see the notes after them.", "values": {"net_doping_per_cm3": [1e+18, 1e+19, 1e+20, 1e+21], "seebeck_coefficient_microvolt_per_K": {"300 K": [712, 513, 315, 123], "600 K": [763, 564, 366, 165], "900 K": [786, 588, 389, 188]}, "seebeck_coefficient_with_scattering_by_density_of_states_microvolt_per_K": {"300 K": [691, 493, 296, 111], "600 K": [751, 552, 354, 156], "900 K": [776, 577, 379, 178]}, "seebeck_coefficient_by_axis_microvolt_per_K": {"best conducting": {"300 K": [706, 507, 309, 115], "600 K": [754, 556, 357, 156], "900 K": [777, 579, 380, 178]}, "second": {"300 K": [729, 530, 333, 143], "600 K": [782, 584, 385, 184], "900 K": [804, 606, 407, 206]}, "third": {"300 K": [746, 548, 351, 163], "600 K": [797, 599, 400, 197], "900 K": [814, 616, 417, 214]}}, "conductivity_over_relaxation_time_1e18_per_ohm_m_s": {"300 K": [0.0095, 0.095, 0.95, 8.7], "600 K": [0.0079, 0.079, 0.78, 7.2], "900 K": [0.0063, 0.063, 0.63, 5.8]}, "conductivity_over_relaxation_time_by_axis_1e18_per_ohm_m_s": {"best conducting": {"300 K": [0.022, 0.22, 2.2, 19], "600 K": [0.017, 0.17, 1.7, 15], "900 K": [0.013, 0.13, 1.3, 12]}, "second": {"300 K": [0.0057, 0.057, 0.57, 5.8], "600 K": [0.0055, 0.055, 0.55, 5.4], "900 K": [0.0049, 0.049, 0.48, 4.6]}, "third": {"300 K": [0.00091, 0.0091, 0.091, 1.0], "600 K": [0.001, 0.01, 0.1, 1.0], "900 K": [0.00094, 0.0094, 0.094, 0.92]}}, "fermi_level_below_the_valence_band_top_eV": {"300 K": [-0.16, -0.1, -0.04, 0.04], "600 K": [-0.36, -0.24, -0.12, 0.01], "900 K": [-0.58, -0.41, -0.23, -0.03]}, "conductivity_mass_in_electron_masses": {"300 K": [3.0, 3.0, 3.0, 3.2], "600 K": [3.6, 3.6, 3.6, 3.9], "900 K": [4.4, 4.4, 4.5, 4.9]}, "seebeck_mass_in_electron_masses": {"300 K": [5.4, 5.4, 5.3, 4.7], "600 K": [4.0, 4.0, 4.0, 3.5], "900 K": [3.2, 3.2, 3.2, 2.9]}, "highest_power_factor_over_relaxation_time_1e10_W_per_m_K2_s": {"300 K": 15, "600 K": 20, "900 K": 20}, "doping_at_that_power_factor_per_cm3": {"300 K": 5e+20, "600 K": 8e+20, "900 K": 9e+20}, "seebeck_coefficient_at_that_power_factor_microvolt_per_K": {"300 K": 173, "600 K": 189, "900 K": 194}, "gap_of_these_bands_eV": 4.35}, "structure": {"cell": {"a": 6.917, "b": 9.322, "c": 7.32, "beta": 113.36}, "sites": [["Sr", "4e", 0, 0.3351, 0.25], ["Sn", "4a", 0, 0, 0], ["Ge", "4e", 0, 0.6856, 0.25], ["O", "4e", 0, 0.0766, 0.25], ["O", "8f", 0.1045, 0.2074, 0.6125], ["O", "8f", 0.1844, 0.4318, 0.9203]], "relaxed_in": "r²SCAN", "starting_structure": "a calculated one from the Alexandria database"}, "ground_state": {"method": "r²SCAN", "program": "dft", "energy_above_hull_meV_per_atom": 0, "magnetic_order": "none"}, "notes_on_the_results": {"notes": ["The bands are r²SCAN's, corrected by a fit to HSE06's own levels at 40 k-points. Near the edges the fit misses a point that is left out of it by about 4 meV, on average.", "The bands have a gap of 4.35 eV, against a gap of 3.28 eV in r²SCAN with spin–orbit coupling.", "Within 0.3 eV of their top, the valence bands have maxima at the zone-boundary point k = (0.5, 0.5, 0) (one valley) and at the zone-boundary point k = (0.5, 0.5, −0.5) (one valley, 0.27 eV lower). Here k is in the reciprocal axes of the conventional cell. Valleys with a barrier of under 15 meV between them count as one.", "The values without an axis are for grains of all orientations side by side. In so low a symmetry the axes are the conductivity's principal ones, which are found anew at each doping and temperature. It can conduct under 5% as well along the third as it does at best, so the coefficient there is of little use."]}, "run_times": {"this_property": ["r²SCAN+SOC single point with band energies, 6 runs (16 atoms, 45 k-points): from 10 s (bands at 4 k-points) to 35 s (bands at 88 k-points) on 16 vCPUs (AMD EPYC), summing to 2.2 min.", "Gaussian-process model of a hybrid's correction to the bands, 3 runs: 2 s each on 4 vCPUs (AMD EPYC), summing to 6 s.", "HSE06+SOC single point with band energies, 3 runs (16 atoms, 3×3×3 k-mesh, light settings): from 92 s (bands at 9 k-points) to 1.7 min (bands at 12 k-points) on 16 vCPUs (AMD EPYC), summing to 4.8 min.", "BoltzTraP2, band interpolation and Boltzmann transport (16 atoms, 12 bands, 232 irreducible k-points): 7 s on 4 vCPUs (AMD EPYC).", "BoltzTraP2, band interpolation and search for valleys (16 atoms, 12 bands, 232 irreducible k-points): 4 s on 4 vCPUs (AMD EPYC).", "Together these used 1.9 vCPU-hours."]}}